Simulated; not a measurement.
{"formula": "Ba7Bi2SbO2", "space_group": "I4/mmm", "property": "orbital make-up of the electronic states", "method": {"name": "r²SCAN+rVV10, with Löwdin's projections of the states", "program": "our DFT code", "known_error": "In our tests on 61 crystals, our DFT code and VASP agreed within 0.05 eV on a centre and 1 point on a share nine times in ten, but another choice of orbitals often changes a share by 10 to 60% of itself, and typically moves a centre by 0.1 eV, or by 0.3 for an early metal's d and 0.7 for a metal's p."}, "notes": ["Our DFT code projects the states on free atoms' orbitals, made orthogonal by Löwdin's method, and our own script averages over energy, so counts and shares are approximate.", "A shell's centre is the mean energy of the middle 80% of its filled states, over all its element's atoms, and its marks are the means around their 10% and 90% points. Its count includes its share of the bonds, so a formally empty shell has one too.", "What a shell has below the lowest energy that is counted, as in the 2s bands of N, O and F, is left out, so its count can be short.", "Energies are from the Fermi level, and states are counted down to −12 eV, or −17 for Ba 5p, Bi 6s and Sb 5s. A shell may have gaps between its marks, so its centre is a mean and needn't be a level. Weight in a distant band can pull a mark far out, and the centre too.", "Densities of states are of both spins, and are converged to about 5%, except beside narrow peaks and in dips. Those at the Fermi level are averaged over about 0.1 eV, so beside a steep edge they take in its tail.", "The rest of the states lies in shells that aren't named, such as most elements' outer s, or in no orbital, as between the atoms. Most metals' empty p shells aren't projected on, so their neighbours' counts and shares take in part of that weight.", "The empty d shell of Ba is projected on for the shares, and not for the counts.", "The d shell of Ba is wide enough to take in part of the neighbours' states, so its weight at the Fermi level can be too high.", "These states are calculated without spin–orbit coupling, which would split Ba 5p, Bi 6p and Sb 5p."], "values": {"filled_shells": {"Ba 5p": {"electrons_per_atom": 5.9, "centre_eV": -14.79, "lower_mark_eV": -15.3, "upper_mark_eV": -14.2}, "Bi 6s": {"electrons_per_atom": 1.8, "centre_eV": -10.78, "lower_mark_eV": -11.1, "upper_mark_eV": -10.7}, "Bi 6p": {"electrons_per_atom": 4.8, "centre_eV": -2.28, "lower_mark_eV": -2.9, "upper_mark_eV": -1.9}, "Sb 5s": {"electrons_per_atom": 1.8, "centre_eV": -9.45, "lower_mark_eV": -9.5, "upper_mark_eV": -9.4}, "Sb 5p": {"electrons_per_atom": 4.8, "centre_eV": -2.73, "lower_mark_eV": -3.3, "upper_mark_eV": -2.0}, "O 2p": {"electrons_per_atom": 5.3, "centre_eV": -4.36, "lower_mark_eV": -4.9, "upper_mark_eV": -3.6}}, "states_at_the_fermi_level_per_eV_per_atom": 0.38, "mean_states_per_eV_per_atom_in_ranges_from_the_fermi_level": {"−1.5 to 0 eV": 0.056, "−0.3 to 0 eV": 0.24, "0 to 0.3 eV": 0.58, "0 to 1.5 eV": 0.94}, "shares_at_the_fermi_level_percent": {"Ba 5d": 89, "Bi 6p": 3, "Sb 5p": 1, "the rest": 5}, "states_at_the_fermi_level_per_eV_per_atom_of_its_element": {"Ba 5d": 0.58, "Bi 6s": 0.006, "Bi 6p": 0.078, "Sb 5s": 0.011, "Sb 5p": 0.066, "O 2p": 0.008}}, "structure": {"cell": {"a": 5.336, "c": 29.06}, "sites": [["Ba", "2a", 0, 0, 0], ["Ba", "4e", 0, 0, 0.1995], ["Ba", "8g", 0, 0.5, 0.0939], ["Bi", "4e", 0, 0, 0.3211], ["Sb", "2b", 0, 0, 0.5], ["O", "4e", 0, 0, 0.0932]], "relaxed_in": "r²SCAN+rVV10", "starting_structure": "a calculated one from the Alexandria database"}, "ground_state": {"method": "r²SCAN+rVV10", "program": "our DFT code", "energy_above_hull_meV_per_atom": 20, "magnetic_order": "none"}, "notes_on_the_results": {"notes": ["Within 1.5 eV of the Fermi level the density of states, per eV and atom and averaged over about 0.1 eV, is highest (1.26) at +0.95 eV. Unaveraged, it is under 0.002, as in a gap or a very light band, from about −1.43 to −0.68 eV.", "The remaining notes are on the crystal's structure and ground state.", "The ground state's Fermi level lies about 0.7 eV above a gap of about 0.7 eV, with 1 electron between them for every 12 atoms."]}, "run_times": {"this_property": ["Our DFT code, r²SCAN+rVV10 single point with density of states, 2 runs (12 atoms, 7×7×7 k-mesh, 13×13×13 k-mesh for the density of states): 64 to 68 s each on 16 vCPUs (AMD EPYC).", "Of these, the runs added for the analysis of the shells (methods run: r²SCAN+rVV10) used 17 vCPU-minutes.", "Of these, the runs added for the analysis of the Fermi level (methods run: r²SCAN+rVV10) used 18 vCPU-minutes.", "A calculation may also rest on runs that weren't added for it."]}}